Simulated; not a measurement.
{"formula": "HfPtAl", "space_group": "P-62c", "property": "Bader charges", "method": {"name": "r²SCAN, with Bader's analysis of the density", "program": "our DFT code", "known_error": "In our tests on over 100 crystals, our DFT code's and VASP's mean charges of an element differed by 0.01 e in the median, and by about 0.3 e at most, in perchlorates, where our DFT code's match a calculation with all the electrons."}, "notes": ["Sites are numbered by element in the order of the structure's list, and are given only where an element's atoms differ by 0.05 e or more.", "A Bader charge is not an oxidation state: in a salt it's usually smaller, and in an alloy it also counts how the atoms share the space.", "Our own script averages the atoms' charges, and gives any maximum of the density on a bond between two like atoms of a non-metal or metalloid to those atoms.", "Electrons between the atoms, as in an electride, count as an atom's unless the density has a maximum there.", "The values leave out spin–orbit coupling."], "caution": "The crystal's structure or ground state is in some doubt; see the notes after the results.", "values": {"mean_charges_e": {"Hf": 1.77, "Pt": -3.37, "Al": 1.6}, "charges_of_unlike_sites_e": {"Pt1": -3.73, "Pt2": -3.18}, "mean_basin_volumes_Å3": {"Hf": 13.6, "Pt": 30.4, "Al": 8.1}}, "structure": {"cell": {"a": 7.093, "c": 7.175}, "sites": [["Hf", "6h", 0.021, 0.4137, 0.25], ["Pt", "2b", 0, 0, 0.25], ["Pt", "4f", "1/3", "2/3", 0.5292], ["Al", "6g", 0.7413, 0, 0]], "relaxed_in": "r²SCAN", "starting_structure": "a calculated one from the Materials Project"}, "ground_state": {"method": "r²SCAN", "program": "our DFT code", "energy_above_hull_meV_per_atom": 0, "magnetic_order": "none"}, "notes_on_the_results": {"notes": ["The remaining notes are on the crystal's structure and ground state.", "Spin–orbit coupling takes the ground state's density of states at the Fermi level from 0.56 to 0.40 per eV per atom. So large a change may come from a sharp peak, and is then unreliable."]}, "run_times": {"this_property": ["Our DFT code, r²SCAN single point with Bader charges (18 atoms, 7×7×7 k-mesh): 50 s on 4 vCPUs (AMD EPYC)."]}}